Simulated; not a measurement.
{"formula": "La3Cu2AgIn3", "space_group": "P-62m", "property": "optical response and colour of a metal", "method": {"name": "r²SCAN", "program": "dft", "known_error": "In our tests on 21 metals, its reflectance near 633 nm missed the measured one by 4 percentage points in the median, but by 19 to 28 in copper, TiN and AuAl₂, and in an earlier test by 38 in VN."}, "notes": ["The spectrum is that of independent particles, without local fields or spin–orbit coupling. The free electrons' damping isn't calculated, but taken as 0.1 eV. The transitions between bands are smeared by 0.1 eV, and their lifetimes, which would smooth peaks and dips, are left out.", "A reflectance is a flat surface's at normal incidence, and the colour is that of its mirror reflection in daylight. They and ε are means over polarisations. The film is free-standing and has that mean ε, and the sunlight is AM1.5G. The sphere is far smaller than the wavelength, and a value for a range is a mean over photon energy. The dip is the lowest clear local minimum from 390 to 750 nm, and its place is only rough.", "r²SCAN puts the filled d bands of Cu too high, so any transitions from them begin too low, in a true metal by some tenths of an eV. r²SCAN misplaces the f levels of La, so the transitions from or to them are unreliable.", "The lowest plasmon is taken as the first energy at which ε₁ rises through zero with an ε₂ under 2, or under 5 if that zero is sharp. The strongest peak of energy loss can lie far higher. Over 8 eV ε₁ often grazes zero, so the plasmon can be many eV wide, and another zero could have counted. Its energy hasn't been tested against measurement."], "values": {"unscreened_plasma_energy_of_free_electrons_eV": 2.57, "least_unscreened_plasma_energy_over_polarisations_eV": 2.21, "polarisation_of_plasmon_and_onset": "along c", "lowest_plasmon_eV": 11.81, "interband_onset_eV": null, "reflectance_percent": {"450 nm": 55, "550 nm": 61, "633 nm": 59, "650 nm": 58}, "permittivity_at_633_nm": {"ε1": 0.46, "ε2": 28}, "dip_in_reflectance": {"wavelength_nm": 720, "reflectance_percent": 55}, "interband_ε2": {"0.5 eV": 52, "0.75 eV": 37, "1 eV": 36, "1.25 eV": 39, "1.5 eV": 28, "2 eV": 28, "3 eV": 11, "5 eV": 6.3}, "colour_CIELAB": {"L*": 82, "a*": -2, "b*": 5, "C*": 5}, "sunlight_absorbed_by_an_opaque_piece_percent": 41, "daylight_through_a_10_nm_film_percent": 20, "width_of_hyperbolic_range_eV": 0.0, "absorption_of_a_small_sphere_in_water_um2_per_um3": {"400 to 700 nm": 17, "700 to 1350 nm": 4.5}, "mean_interband_ε2_from_800_to_2500_nm": 37}, "structure": {"cell": {"a": 7.614, "c": 4.361}, "sites": [["La", "3f", 0.4226, 0, 0], ["Cu", "2d", "1/3", "2/3", 0.5], ["Ag", "1a", 0, 0, 0], ["In", "3g", 0.7501, 0, 0.5]], "relaxed_in": "r²SCAN", "starting_structure": "a calculated one from the Open Quantum Materials Database"}, "ground_state": {"method": "r²SCAN", "program": "dft", "energy_above_hull_meV_per_atom": 22, "magnetic_order": "none"}, "notes_on_the_results": {"notes": ["The free electrons' plasma energy is 2.57 eV (2.2 across c and 3.2 along c). The plasmon is given for light polarised along c, where the crystal conducts best. That polarisation's ε₁ first rises through zero at 0.97 eV, but with an ε₂ of 20 that is too damped to count as a plasmon. The lowest zero that is sharp, or has little loss, is the plasmon at 11.81 eV.", "For light polarised along c, the ε₂ of the transitions between bands is already over 1 at 0.3 eV, the lowest energy that is looked at, so no onset is given. A clear window, in which it stays under 1 just above the plasmon, is looked for only where the plasmon lies under 5 eV.", "At 633 nm, by axis, ε is 3.2 + 32i across c and −4.9 + 19i along c.", "The absorption of a small sphere of it in water has no strong, clear peak between 0.5 and 5 eV, but rises to 87 μm² per μm³ by 5 eV. The sphere's plasmon needs ε₁ near −3.5 and a small ε₂.", "From 0.3 eV, the lowest energy that is looked at, to 0.96 eV, ε₁ is negative for one polarisation and positive for another, and that is the widest of several such stretches. But to count as hyperbolic it has to be larger in size than ε₂ in both, and no such range is 0.05 eV wide. Within that stretch it comes nearest at 0.72 eV, where ε is 23 + 41i across c and −18 + 37i along c."]}, "run_times": {"this_property": ["r²SCAN single point with independent-particle optics (9 atoms, 360 k-points, 164 bands, k·p interpolation between the k-points): 2.4 min on 4 vCPUs (AMD EPYC)."]}}